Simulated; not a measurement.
{"formula": "CaLa2YIr", "space_group": "P4/mmm", "property": "optical response and colour of a metal", "method": {"name": "r²SCAN", "program": "dft", "known_error": "In our tests on 21 metals, its reflectance near 633 nm missed the measured one by 4 percentage points in the median, but by 19 to 28 in copper, TiN and AuAl₂, and in an earlier test by 38 in VN."}, "notes": ["The spectrum is that of independent particles, without local fields or spin–orbit coupling. The free electrons' damping isn't calculated, but taken as 0.1 eV. The transitions between bands are smeared by 0.1 eV, and their lifetimes, which would smooth peaks and dips, are left out.", "A reflectance is a flat surface's at normal incidence, and the colour is that of its mirror reflection in daylight. They and ε are means over polarisations. The film is free-standing and has that mean ε, and the sunlight is AM1.5G. The sphere is far smaller than the wavelength, and a value for a range is a mean over photon energy. The dip is the lowest clear local minimum from 390 to 750 nm, and its place is only rough.", "r²SCAN misplaces the f levels of La, so the transitions from or to them are unreliable.", "The lowest plasmon is taken as the first energy at which ε₁ rises through zero with an ε₂ under 2, or under 5 if that zero is sharp. The strongest peak of energy loss can lie far higher. Over 8 eV ε₁ often grazes zero, so the plasmon can be many eV wide, and another zero could have counted. Its energy hasn't been tested against measurement."], "structure": {"cell": {"a": 5.656, "c": 5.658}, "sites": [["Ca", "1a", 0, 0, 0], ["La", "2e", 0, 0.5, 0.5], ["Y", "1c", 0.5, 0.5, 0], ["Ir", "1d", 0.5, 0.5, 0.5]], "relaxed_in": "r²SCAN", "starting_structure": "a calculated one from the Alexandria database"}, "values": {"unscreened_plasma_energy_of_free_electrons_eV": 2.97, "least_unscreened_plasma_energy_over_polarisations_eV": 2.86, "polarisation_of_plasmon_and_onset": "none, as they are those of the mean ε", "lowest_plasmon_eV": 10.57, "interband_onset_eV": null, "reflectance_percent": {"450 nm": 48, "550 nm": 54, "633 nm": 53, "650 nm": 53}, "permittivity_at_633_nm": {"ε1": -1.4, "ε2": 16}, "dip_in_reflectance": {"wavelength_nm": 410, "reflectance_percent": 41}, "interband_ε2": {"0.5 eV": 47, "0.75 eV": 35, "1 eV": 30, "1.25 eV": 26, "1.5 eV": 17, "2 eV": 16, "3 eV": 7.7, "5 eV": 3.8}, "plasmonic_quality_−ε1/ε2_at_633_nm": 0.09, "colour_CIELAB": {"L*": 78, "a*": -1, "b*": 6, "C*": 6}, "sunlight_absorbed_by_an_opaque_piece_percent": 44, "daylight_through_a_10_nm_film_percent": 32, "width_of_hyperbolic_range_eV": 0.0, "absorption_of_a_small_sphere_in_water_um2_per_um3": {"400 to 700 nm": 24, "700 to 1350 nm": 6.7}, "mean_interband_ε2_from_800_to_2500_nm": 30}, "ground_state": {"method": "r²SCAN", "program": "dft", "energy_above_hull_meV_per_atom": 77, "magnetic_order": "none"}, "notes_on_the_results": {"notes": ["The free electrons' plasma energy is 2.97 eV (3.0 across c and 2.9 along c). With the transitions between bands, the lowest plasmon lies at 10.57 eV, where the mean ε₁ rises through zero and ε₂, with the free electrons' part, is 0.53.", "The mean ε₂ of the transitions between bands is already over 1 at 0.3 eV, the lowest energy that is looked at, so no onset is given. A clear window, in which it stays under 1 just above the plasmon, is looked for only where the plasmon lies under 5 eV.", "At 633 nm, by axis, ε is 0.12 + 19i across c and −4.6 + 9.2i along c.", "The absorption of a small sphere of it in water has no strong, clear peak between 0.5 and 5 eV, but rises to 114 μm² per μm³ by 5 eV. The sphere's plasmon needs ε₁ near −3.5 and a small ε₂.", "From 1.84 eV to 1.96 eV, ε₁ is negative for one polarisation and positive for another. But to count as hyperbolic it has to be larger in size than ε₂ in both, and no such range is 0.05 eV wide. Within that stretch it comes nearest at 1.92 eV, where ε is 0.37 + 18i across c and −5.1 + 9.3i along c."]}, "run_times": {"this_property": ["r²SCAN single point with independent-particle optics (5 atoms, 320 k-points, 80-point k-mesh for the optics, 120 bands, k·p interpolation between the k-points): 72 s on 4 vCPUs (Intel Xeon)."]}}